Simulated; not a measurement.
{"formula": "Co(BF4)F", "space_group": "C2/c", "property": "electric field gradients and quadrupole couplings", "method": {"name": "r²SCAN+U (U = 2.3 eV on Co)", "program": "dft", "known_error": "In our tests on 74 crystals, none a known magnet or with a U, 83 quadrupole couplings lay typically 10% from the measured ones, but small ones can be far off, and in four salts with nearly degenerate d orbitals Fe's Mössbauer splittings were mostly 1.6 to 3 times too large."}, "notes": ["The gradients are for atoms at rest. Vzz is the tensor's principal value of largest size. A coupling is the size of eQVzz/h, for the isotope's tabulated quadrupole moment Q (Stone, IAEA, INDC(NDS)-0833, 2021). A site's number counts its element's sites in the structure's order.", "The gradients are those of the magnetic state, whose order, uneven filling of the orbitals or slight distortion can give a site a gradient or an asymmetry that the structure's symmetry forbids. Where it makes a site's atoms differ, the largest is given. An NQR line leaves out the hyperfine field of that order, which would split it.", "The remaining notes are on the crystal's structure and ground state.", "In our tests on five chlorides and bromides, the gap in r²SCAN with a U was up to 1.5 eV too narrow. We have tested no fluoride, whose gap may be several eV too narrow.", "r²SCAN+U can choose the wrong magnetic order, or give one to a crystal that really has none."], "caution": "The crystal's structure or ground state is in some doubt; see the notes after the results.", "values": {"sites": {"Co": {"Vzz_1e21_V_per_m2": 9.32, "asymmetry": 0.68, "isotope": "59Co", "quadrupole_coupling_size_MHz": 94.6, "highest_NQR_line_MHz": 19.3}, "B": {"Vzz_1e21_V_per_m2": 0.033, "asymmetry": 0.22, "Vzz_axis": "at 35° to its shortest bond (to F)", "isotope": "11B", "quadrupole_coupling_size_MHz": 0.032, "highest_NQR_line_MHz": 0.016}, "F1": {"Vzz_1e21_V_per_m2": 10.0, "asymmetry": 0.06}, "F2": {"Vzz_1e21_V_per_m2": 15.7, "asymmetry": 0.2}, "F3": {"Vzz_1e21_V_per_m2": 16.2, "asymmetry": 0.13}}}, "structure": {"cell": {"a": 6.788, "b": 8.25, "c": 7.151, "beta": 116.93}, "sites": [["Co", "4a", 0, 0, 0], ["B", "4e", 0, 0.3279, 0.25], ["F", "4e", 0, 0.9159, 0.25], ["F", "8f", 0.0903, 0.2302, 0.1478], ["F", "8f", 0.1658, 0.4259, 0.3982]], "relaxed_in": "r²SCAN+U (U = 2.3 eV on Co)", "starting_structure": "a guess, made by putting other elements into another crystal's structure, and relaxing or resizing it with learned potentials"}, "ground_state": {"method": "r²SCAN+U", "program": "dft", "energy_above_hull_meV_per_atom": 0, "magnetic_order": "antiferromagnetic"}, "notes_on_the_results": {"notes": ["By Löwdin's projections, B's p orbital along the axis of Vzz holds 0.49 electrons, and the two across it 0.51 each on average. These counts move charge from anions to cations, so they compare only between sites with like neighbours, and to about 0.03 electron. In our tests an imbalance of under 0.2 electron followed the gradient poorly.", "The remaining notes are on the crystal's structure and ground state.", "The electrons with a U may settle in several states, and this is the lowest that a search found in this cell."]}, "run_times": {"this_property": ["r²SCAN+U single point with electric field gradients (28 atoms, 120 k-points, spin-polarised): 25 s on 16 vCPUs (AMD EPYC).", "r²SCAN+U single point (28 atoms, 120 k-points, spin-polarised): 1.8 min on 16 vCPUs (Intel Xeon).", "Together these used 36 vCPU-minutes."]}}